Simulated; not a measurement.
{"formula": "BaSr2Si3O9", "space_group": "P-1", "property": "electric field gradients and quadrupole couplings", "method": {"name": "r²SCAN", "program": "dft", "known_error": "In our tests on 74 crystals, 83 quadrupole couplings of various elements lay typically 10% from the measured ones, and within 25% four times in five, though small ones can be far off."}, "notes": ["The gradients are for atoms at rest. Vzz is the tensor's principal value of largest size. A coupling is the size of eQVzz/h, for the isotope's tabulated quadrupole moment Q (Stone, IAEA, INDC(NDS)-0833, 2021). A site's number counts its element's sites in the structure's order.", "The remaining notes are on the crystal's structure and ground state.", "The gap in r²SCAN is typically 20 to 30% too narrow, by our tests."], "caution": "Some of these results are doubtful; see the notes after them.", "values": {"sites": {"Ba": {"Vzz_1e21_V_per_m2": 18.7, "asymmetry": 0.57, "isotope": "137Ba", "quadrupole_coupling_size_MHz": 107, "highest_NQR_line_MHz": 56.1}, "Sr1": {"Vzz_1e21_V_per_m2": 8.02, "asymmetry": 0.32, "isotope": "87Sr", "quadrupole_coupling_size_MHz": 59.1, "highest_NQR_line_MHz": 9.77}, "Sr2": {"Vzz_1e21_V_per_m2": 6.44, "asymmetry": 0.41, "isotope": "87Sr", "quadrupole_coupling_size_MHz": 47.5, "highest_NQR_line_MHz": 7.8}, "Si1": {"Vzz_1e21_V_per_m2": 3.8, "asymmetry": 0.78}, "Si2": {"Vzz_1e21_V_per_m2": -4.63, "asymmetry": 0.97}, "Si3": {"Vzz_1e21_V_per_m2": 3.56, "asymmetry": 0.52}, "O1": {"Vzz_1e21_V_per_m2": 7.23, "asymmetry": 0.56, "Vzz_axis": "at 27° to its shortest bond (to Si)", "isotope": "17O", "quadrupole_coupling_size_MHz": 4.48, "highest_NQR_line_MHz": 1.27}, "O2": {"Vzz_1e21_V_per_m2": 6.69, "asymmetry": 0.54, "Vzz_axis": "at 27° to its shortest bond (to Si)", "isotope": "17O", "quadrupole_coupling_size_MHz": 4.14, "highest_NQR_line_MHz": 1.18}, "O3": {"Vzz_1e21_V_per_m2": 4.52, "asymmetry": 0.05, "Vzz_axis": "towards a neighbouring Si", "isotope": "17O", "quadrupole_coupling_size_MHz": 2.8, "highest_NQR_line_MHz": 0.839}, "O4": {"Vzz_1e21_V_per_m2": 4.2, "asymmetry": 0.39, "Vzz_axis": "towards a neighbouring Si", "isotope": "17O", "quadrupole_coupling_size_MHz": 2.6, "highest_NQR_line_MHz": 0.759}, "O5": {"Vzz_1e21_V_per_m2": 4.08, "asymmetry": 0.25, "Vzz_axis": "towards a neighbouring Si", "isotope": "17O", "quadrupole_coupling_size_MHz": 2.53, "highest_NQR_line_MHz": 0.749}, "O6": {"Vzz_1e21_V_per_m2": 6.88, "asymmetry": 0.71, "Vzz_axis": "at 28° to its shortest bond (to Si)", "isotope": "17O", "quadrupole_coupling_size_MHz": 4.26, "highest_NQR_line_MHz": 1.18}, "O7": {"Vzz_1e21_V_per_m2": 3.76, "asymmetry": 0.05, "Vzz_axis": "towards a neighbouring Si", "isotope": "17O", "quadrupole_coupling_size_MHz": 2.33, "highest_NQR_line_MHz": 0.697}, "O8": {"Vzz_1e21_V_per_m2": 4.31, "asymmetry": 0.1, "Vzz_axis": "towards a neighbouring Si", "isotope": "17O", "quadrupole_coupling_size_MHz": 2.67, "highest_NQR_line_MHz": 0.799}, "O9": {"Vzz_1e21_V_per_m2": 4.11, "asymmetry": 0.08, "Vzz_axis": "towards a neighbouring Si", "isotope": "17O", "quadrupole_coupling_size_MHz": 2.55, "highest_NQR_line_MHz": 0.762}}}, "structure": {"cell": {"a": 6.93, "b": 6.949, "c": 9.882, "alpha": 82.87, "beta": 69.8, "gamma": 77.03}, "sites": [["Ba", "2i", 0.1932, 0.0617, 0.1529], ["Sr", "2i", 0.2548, 0.736, 0.5019], ["Sr", "2i", 0.4307, 0.571, 0.831], ["Si", "2i", 0.013, 0.5597, 0.2025], ["Si", "2i", 0.2233, 0.2293, 0.5238], ["Si", "2i", 0.3415, 0.1058, 0.7853], ["O", "2i", 0.0029, 0.3526, 0.6421], ["O", "2i", 0.109, 0.2431, 0.8734], ["O", "2i", 0.1147, 0.6173, 0.761], ["O", "2i", 0.1532, 0.1209, 0.4207], ["O", "2i", 0.2496, 0.4932, 0.1012], ["O", "2i", 0.3081, 0.0535, 0.6361], ["O", "2i", 0.3824, 0.9149, 0.8875], ["O", "2i", 0.3903, 0.3684, 0.4488], ["O", "2i", 0.4764, 0.7708, 0.2482]], "relaxed_in": "r²SCAN", "starting_structure": "a guess, made by putting other elements into another crystal's structure, and relaxing or resizing it with learned potentials"}, "ground_state": {"method": "r²SCAN", "program": "dft", "energy_above_hull_meV_per_atom": 2, "magnetic_order": "none"}, "notes_on_the_results": {"notes": ["By Löwdin's projections, O1's p orbital along the axis of Vzz holds 1.59 electrons, and the two across it 1.78 each on average; O2's p orbital along the axis of Vzz holds 1.59 electrons, and the two across it 1.78 each on average; O6's p orbital along the axis of Vzz holds 1.59 electrons, and the two across it 1.78 each on average. These counts move charge from anions to cations, so they compare only between sites with like neighbours, and to about 0.03 electron. In our tests an imbalance of under 0.2 electron followed the gradient poorly.", "Where the asymmetry is near 1, Vzz's sign and axis say little."]}, "run_times": {"this_property": ["r²SCAN single point with electric field gradients (30 atoms, 112 k-points): 22 s on 16 vCPUs (AMD EPYC).", "r²SCAN single point (30 atoms, 112 k-points): 27 s on 16 vCPUs (AMD EPYC).", "Together these used 13 vCPU-minutes."]}}